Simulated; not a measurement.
{"formula": "La7Ga3", "space_group": "P6_3mc", "property": "Bader charges", "method": {"name": "r²SCAN, with Bader's analysis of the density", "program": "our DFT code", "known_error": "In our tests on over 100 crystals, our DFT code's and VASP's mean charges of an element differed by 0.01 e in the median, and by about 0.3 e at most, in perchlorates, where our DFT code's match a calculation with all the electrons."}, "notes": ["Sites are numbered by element in the order of the structure's list, and are given only where an element's atoms differ by 0.05 e or more.", "A Bader charge is not an oxidation state: in a salt it's usually smaller, and in an alloy it also counts how the atoms share the space.", "Our own script averages the atoms' charges, and gives any maximum of the density on a bond between two like atoms of a non-metal or metalloid to those atoms.", "Electrons between the atoms, as in an electride, count as an atom's unless the density has a maximum there."], "caution": "The crystal's structure or ground state is in some doubt; see the notes after the results.", "values": {"mean_charges_e": {"La": 0.79, "Ga": -1.84}, "charges_of_unlike_sites_e": {"La1": 0.81, "La2": 0.92, "La3": 0.65}, "mean_basin_volumes_Å3": {"La": 31.7, "Ga": 35.5}}, "structure": {"cell": {"a": 10.763, "c": 6.546}, "sites": [["La", "2b", "1/3", "2/3", 0], ["La", "6c", 0.1258, 0.8742, 0.209], ["La", "6c", 0.4611, 0.5389, 0.4554], ["Ga", "6c", 0.189, 0.811, 0.7503]], "relaxed_in": "r²SCAN", "starting_structure": "a calculated one from the Alexandria database"}, "ground_state": {"method": "r²SCAN", "program": "our DFT code", "energy_above_hull_meV_per_atom": 31, "magnetic_order": "antiferromagnetic"}, "notes_on_the_results": {"notes": ["The remaining notes are on the crystal's structure and ground state.", "Only some starts reach its moments, and DFT often gives such a metal moments that the real one lacks, so this one's may not be real."]}, "run_times": {"this_property": ["Our DFT code, r²SCAN single point with Bader charges (20 atoms, 200 k-points, spin-polarised): 18 min on 16 vCPUs (Intel Xeon)."]}}